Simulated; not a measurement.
{"formula": "VCuSb", "space_group": "I4/mmm", "property": "Mössbauer parameters", "of": {"nucleus": "121Sb"}, "method": {"name": "r²SCAN", "program": "dft", "known_error": "In our tests its isomer shifts missed 16 measured ones by 0.5 mm/s on average, and its quadrupole couplings missed 83 measured ones of various elements, three of them Sb's, by 10% in the median."}, "notes": ["The parameters are for atoms at rest. Velocities are for the γ ray of 37.13 keV. The coupling is eQVzz, for the ground level's tabulated quadrupole moment Q of −543 mb (Stone, IAEA, INDC(NDS)-0833, 2021).", "The hyperfine field rests on the calculated magnetic order, leaves out its orbital and dipolar parts, and isn't given as a value. At Sb in Pd₂MnSb it was 15% too large (Phys. Rev. C 13, OSTI 7362589).", "The isomer shift is against InSb, from the density at the nucleus by a straight line that is fitted to the measured shifts of 16 sites. In our tests that line put InSb itself at +0.47 mm/s, and not at zero. How well it ranks similar crystals hasn't been tested.", "Spin–orbit coupling is left out, which can move the gradients at and beside Sb. In our tests it moved some heavy elements' by next to nothing, and Bi's in Bi₂Se₃ by over half.", "The gradients are those of the magnetic state, whose order, uneven filling of the orbitals or slight distortion can give a site a gradient or an asymmetry that the structure's symmetry forbids."], "caution": "The crystal's structure or ground state is in some doubt; see the notes after the results.", "values": {"sites": {"Sb": {"isomer_shift_mm_per_s": 0.53, "quadrupole_coupling_mm_per_s": 5.15, "Vzz_1e21_V_per_m2": -11.7, "asymmetry": 0, "Vzz_axis": "along c (towards a neighbouring Cu)", "contact_hyperfine_field_T": null}}}, "structure": {"cell": {"a": 3.923, "c": 13.074}, "sites": [["V", "4c", 0, 0.5, 0], ["Cu", "4e", 0, 0, 0.1401], ["Sb", "4e", 0, 0, 0.3456]], "relaxed_in": "r²SCAN", "starting_structure": "a calculated one from the Alexandria database"}, "ground_state": {"method": "r²SCAN", "program": "dft", "energy_above_hull_meV_per_atom": 55, "magnetic_order": "antiferromagnetic"}, "notes_on_the_results": {"notes": ["At Sb the calculation gives a contact hyperfine field of zero.", "By Löwdin's projections, Sb's valence shell holds 1.71 s and 3.80 p electrons, of which the p orbital along the axis of Vzz holds 1.33 electrons, and the two across it 1.24 each on average. These counts move charge from anions to cations, so they compare only between sites with like neighbours, and to about 0.03 electron. In our tests an imbalance of under 0.2 electron followed the gradient poorly. In a few test crystals an s electron was worth about −19 mm/s of shift, and a p electron +1.", "The remaining notes are on the crystal's structure and ground state.", "Only some starts reach its moments, and DFT often gives such a metal moments that the real one lacks, so this one's may not be real."]}, "run_times": {"this_property": ["r²SCAN single point with electric field gradients, 2 runs (6 atoms, spin-polarised): 44 s (1,944 k-points) and 78 s (3,969 k-points) on 16 vCPUs (Intel Xeon).", "r²SCAN single point (6 atoms, 1,024 k-points, spin-polarised): 68 s on 16 vCPUs (Intel Xeon).", "Together these used 51 vCPU-minutes."]}}